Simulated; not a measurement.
{"formula": "CuFeAlS4", "space_group": "P4_122", "property": "electric field gradients and quadrupole couplings", "method": {"name": "r²SCAN", "program": "dft", "known_error": "In our tests on 74 crystals, none a known magnet or with a U, 83 quadrupole couplings lay typically 10% from the measured ones, but small ones can be far off, and in four salts with nearly degenerate d orbitals Fe's Mössbauer splittings were mostly 1.6 to 3 times too large."}, "notes": ["The gradients are for atoms at rest. Vzz is the tensor's principal value of largest size. A coupling is the size of eQVzz/h, for the isotope's tabulated quadrupole moment Q (Stone, IAEA, INDC(NDS)-0833, 2021). A site's number counts its element's sites in the structure's order.", "The remaining notes are on the crystal's structure and ground state.", "r²SCAN can give a metal moments that are too large, or that the real one lacks, and can choose the wrong order."], "caution": "Some of these results are doubtful; see the notes after them.", "values": {"sites": {"Cu": {"Vzz_1e21_V_per_m2": 1.65, "asymmetry": 0.79, "isotope": "63Cu", "quadrupole_coupling_size_MHz": 8.75, "highest_NQR_line_MHz": 4.81}, "Fe": {"Vzz_1e21_V_per_m2": 12.6, "asymmetry": 0.43}, "Al": {"Vzz_1e21_V_per_m2": -0.23, "asymmetry": 0.96, "isotope": "27Al", "quadrupole_coupling_size_MHz": 0.804, "highest_NQR_line_MHz": 0.214}, "S1": {"Vzz_1e21_V_per_m2": -6.43, "asymmetry": 0.07, "isotope": "33S", "quadrupole_coupling_size_MHz": 10.8, "highest_NQR_line_MHz": 5.4}, "S2": {"Vzz_1e21_V_per_m2": 5.7, "asymmetry": 0.18, "isotope": "33S", "quadrupole_coupling_size_MHz": 9.56, "highest_NQR_line_MHz": 4.8}}}, "structure": {"cell": {"a": 6.914, "c": 9.712}, "sites": [["Cu", "4c", 0.2462, 0.2462, 0.375], ["Fe", "4a", 0, 0.247, 0], ["Al", "4b", 0.5, 0.2496, 0], ["S", "8d", 0.015, 0.2431, 0.7614], ["S", "8d", 0.2431, 0.4804, 0.9968]], "relaxed_in": "r²SCAN", "starting_structure": "a calculated one from the Open Quantum Materials Database"}, "ground_state": {"method": "r²SCAN", "program": "dft", "energy_above_hull_meV_per_atom": 59, "magnetic_order": "antiferromagnetic"}, "notes_on_the_results": {"notes": ["By Löwdin's projections, Cu's d orbitals hold 9.69 electrons, and dxy + dx²−y² − (dxz + dyz)/2 − dz² is +0.03, with z along the axis of Vzz. These counts move charge from anions to cations, so they compare only between sites with like neighbours, and to about 0.03 electron. A positive imbalance makes Vzz more positive, but uneven p orbitals, which aren't counted, often outweigh it.", "At Fe, Al, S1 and S2, a coarser mesh of k-points may change the gradient by up to a quarter, or by 0.04 × 10²¹ V/m² where it is small.", "The gradients are those of the magnetic state, whose order, uneven filling of the orbitals or slight distortion can give a site a gradient or an asymmetry that the structure's symmetry forbids. Where it makes a site's atoms differ, the largest is given. Vzz runs from +0.84 to +1.65 at Cu, from −6.43 to −5.43 at S1 and from +5.26 to +5.70 at S2. An NQR line leaves out the hyperfine field of that order, which would split it.", "Where the asymmetry is near 1, Vzz's sign and axis say little.", "The remaining notes are on the crystal's structure and ground state.", "In its magnetic order, a distortion strains the crystal by up to 0.4% and shifts atoms by up to 0.02 Å, which is averaged out in the structure that is given.", "The ground state's bands, in r²SCAN, touch or overlap only slightly, and that functional can close a real gap."]}, "run_times": {"this_property": ["r²SCAN single point with electric field gradients, 2 runs (28 atoms, spin-polarised): 2.9 min (108 k-points) and 5.8 min (216 k-points) on 16 vCPUs (AMD EPYC).", "r²SCAN single point (28 atoms, 192 k-points, spin-polarised): 6.5 min on 16 vCPUs (AMD EPYC).", "Together these used 4.0 vCPU-hours."]}}